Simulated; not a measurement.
{"formula": "CsTlCdBr4", "space_group": "P2_1/m", "property": "effective masses", "method": {"name": "r²SCAN+rVV10 without spin–orbit coupling or phonons, as the bare bands' conductivity masses, averaged over each edge's carriers at 300 K", "program": "The DFT code and BoltzTraP2 26.3.1", "known_error": "Without spin–orbit coupling, masses in compounds of Tl, Pb, Bi, Po or At can be far off, and in our tests on two lead chalcogenides were about four times the measured ones or more."}, "notes": ["A carrier's mass is the harmonic mean over directions.", "The distance to the next band is the least at one k-point, among the states within 0.1 eV of the edge.", "Spin–orbit coupling on its heavy atoms can change the masses markedly.", "Coordinates of k are in the reciprocal axes of the conventional cell.", "The remaining notes are on the crystal's structure and ground state.", "Without spin–orbit coupling, the gap in r²SCAN+rVV10 of a halide of Tl or Pb is typically about 10% too narrow.", "With spin–orbit coupling a gap in r²SCAN+rVV10 is usually too narrow, so it needn't be nearer the real one than the gap without."], "caution": "Some of these results are doubtful; see the notes after them.", "values": {"electron_mass_mₑ": 1.4, "electron_masses_by_direction_mₑ": {"along b": 0.98, "at 20° from a": 1.4, "at 7° from [101]": 2.4}, "electron_density_of_states_mass_mₑ": 2.9, "effective_density_of_conduction_states_at_300_K_per_cm3": 1.2e+20, "conduction_bottom_at": "Γ", "distance_to_the_next_conduction_band_eV": 0.03, "hole_mass_mₑ": 1.5, "hole_masses_by_direction_mₑ": {"at 14° from [101]": 0.92, "at 14° from [10−1]": 1.6, "along b": 3.2}, "hole_density_of_states_mass_mₑ": 1.6, "effective_density_of_valence_states_at_300_K_per_cm3": 4.9e+19, "valence_top_at": "zone-boundary point k = (0.5, 0, 0)", "distance_to_the_next_valence_band_eV": 0.15}, "structure": {"cell": {"a": 6.656, "b": 7.665, "c": 10.695, "beta": 114.09}, "sites": [["Cs", "2e", 0.2037, 0.25, 0.4194], ["Tl", "2e", 0.3288, 0.25, 0.979], ["Cd", "2e", 0.6923, 0.25, 0.7986], ["Br", "2e", 0.8812, 0.25, 0.6325], ["Br", "2e", 0.9091, 0.25, 0.0623], ["Br", "4f", 0.5676, 0.0194, 0.2591]], "relaxed_in": "r²SCAN+rVV10", "starting_structure": "a calculated one from the Alexandria database"}, "ground_state": {"method": "r²SCAN+rVV10", "program": "dft", "energy_above_hull_meV_per_atom": 44, "magnetic_order": "none"}, "notes_on_the_results": {"notes": ["HSE06 puts the conduction bottom at zone-boundary point k = (0.5, 0, 0), so the electrons' masses may differ from these.", "With spin–orbit coupling the conduction bottom is at the zone-boundary point k = (0.5, 0, 0), so the electrons' masses may differ from these.", "The remaining notes are on the crystal's structure and ground state.", "The crystal's relaxation moved far from the starting structure."]}, "run_times": {"this_property": ["r²SCAN+rVV10 single point with band energies, 6 runs (14 atoms, 24 k-points): from 7 s (bands at 58 k-points) to 47 s (bands at 320 k-points) on 16 vCPUs, summing to 1.9 min.", "r²SCAN+rVV10 single point with band energies (14 atoms, 24 k-points, bands at 1 k-point): 15 s on 4 vCPUs (Intel Xeon).", "BoltzTraP2, band interpolation and Boltzmann transport (14 atoms, 7 bands, 577 irreducible k-points): 16 s on 4 vCPUs (AMD EPYC).", "Together these used 33 vCPU-minutes."]}}